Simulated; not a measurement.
{"film": "ZrAl3", "face": "D0₂₃-ZrAl₃(110)", "precursor": "Zr(N(CH3)2)3Cp", "co_reactants": ["AlI3", "H2"], "abbreviations": {"CpH": "cyclopentadiene, C5H6", "Cp": "cyclopentadienyl, C5H5"}, "about": "A calculated cycle of thermal atomic layer deposition (ALD), in growth on one face of the film itself, so it says nothing of nucleation on another material. Its values are calculated, and use a measurement only where they say so. The precursor and the process may never have been tried, and volatility wasn't calculated. * marks an adsorbed species, (g) a gas and (s) a solid. Formulas show which atoms are joined, and no multiple bonds.", "caveat": "In rev-vdW-DF2's tests of this slab with Cl, CO and an adatom, a finer k-mesh than the energies' moved an energy of adsorption by up to 0.03 eV (1.9%), a wider cell (where the site was the same) by 0.01 eV (0.7%), and more held layers by 0.05 eV (3.6%), where the percentages are of those energies' mean size. The film is taken to be this form of the crystal, though it may grow in another, or be amorphous.", "series": ["Thermal ALD on D0₂₃-ZrAl₃(110) with AlI3 and then H2, in which the metal's precursor changes", "Thermal ALD on D0₂₃-ZrAl₃(110) from Zr(N(CH3)2)3Cp, in which the co-reactant changes", "Thermal ALD from Zr(N(CH3)2)3Cp and AlI3 and then H2, in which the film or its face changes"], "conditions": "Zr(N(CH3)2)3Cp at 10 Pa for 2 s, then AlI3 at 100 Pa for 10 s, then H2 at 100 Pa for 10 s, each followed by 5 s in vacuum. Single AlI3 units are in equilibrium with larger molecules, which are taken to land as such units with no barrier.", "method": {"slab": "The slab was cut from the crystal at rev-vdW-DF2's lattice (a = 4.007, c = 17.296 Å), and is 8.6 Å thick, with its lowest 57% of atoms held and Al outermost. In rev-vdW-DF2 it had the lowest surface energy of 26 endings of 5 low-index faces that aren't polar, each in its smallest cell, at chemical potentials midway between those of the film's equilibria with its two neighbouring solids.", "dft": "Plane-wave PAW DFT in our DFT code. Each adsorbed fragment and each step was calculated alone on a slab about 11 to 14 Å wide. Learned potentials proposed poses and paths, and rev-vdW-DF2 gave the structures and the adsorbates' harmonic vibrations. r²SCAN+rVV10, optB88-vdW and RPBE are single points on those. optB88-vdW is close kin to rev-vdW-DF2, so their agreement shows little. RPBE has no dispersion, and can leave a molecule unbound on those structures, which acts as a false barrier to its landing, so its kinetics means little for bulky precursors.", "network": "The steps were listed by rule: the loss of each ligand, the scissions of small fragments, chosen transfers of H and of ligands, and the ways to volatile products. A step outside that list may be faster. A metal complex or silane that any of our cycles doses is taken only in the pose in which it lands, even where a step makes it on the face. Some have a form that is lower by 0.2 to about 2 eV, so such a step can be far too slow. A larger ligand breaks down only by the one or two routes that a rough search with the learned potential PET-MAD found easiest, and takes H in one order. That choice matters: for one Ru precursor, adding other cycles' carbon fragments cut the growth 7 to 600 times, and the precursor's own deposition thousands of times. The co-reactant by itself runs on all this cycle's steps, which depend on the precursor's ligands, so its own deposit, and whether growth counts as self-limited, can differ greatly between cycles on one face.", "rates": "Harmonic transition-state theory, on the adsorbates' own modes less a saddle's lowest, with those under 50 cm⁻¹ raised to that, and ideal gases with their full entropy. There's no tunnelling, and equivalent paths count once. Diffusion and a molecule's landing in its adsorbed state are assumed to have no barrier. An atom joins or leaves a solid, with no barrier, as a bare adatom. On a flat face a lone one usually lies well above the solid, so the last ligand may leave more easily at a real step or island. A metal atom can also do so with one of the face's O, as at a kink, and in a further run with one halogen. Either can give etching, which may or may not be real. Where DFT's layers of a compound film's own elements, or of Al or Zn, gather into islands, atoms also pass straight between those and the solids, which can speed etching as well as growth, though a step's values are a lone adatom's. Other atoms first have to leave theirs.", "simulation": "Our own mean-field rate equations, with 15 sites a nm² and nothing fitted to measurements, ran from the clean face for up to 100 cycles. Residues can go on building up for thousands, so even a growth that isn't marked as still changing may later fall, or stop. By-products never return, one with a metal, Si or B but no C or H leaves no faster than its vapour pressure in that functional allows (where it isn't also a reactant, and the calculated solids and 100 Pa of O2 can make it up; RPBE's is often many powers of ten above the others', and can give false etching), and the face keeps its structure. In a cycle, residues stay on top and block the face, and a solid that their chemical potentials favour is only noted. The precursor was also run by itself, on the steps that all its cycles on this face share, and once more with its metal's carbides, nitrides, oxides and phosphides free to grow and one atomic layer of the film within reach. Any carbon of its own can also become graphite, with no barrier, in a third such run, and in no other. In those three its own O, and its N except on a nitride, are crowded as its other fragments are. No other solid has a surface of its own, so the model can miss the growth of an oxide that ends a real window. The cycles ended sooner only where they repeated exactly, or were very slow to integrate. Any others are marked as still changing if their deposit varied by over 5% plus 0.005 atoms a nm² in the last 30, unless they swing. A swing's mean can depend on the time steps. The metal and each calculated compound of the film's two elements can grow, with no barrier to nucleation or to mixing, though a bare metal atom reaches a compound only through its pure solid, and one atomic layer of the earlier film can react in each cycle, or in the whole of a reactant's run by itself. Many windows rest on that depth. Bare foreign adatoms that are under 1e-20 a site name no solid, unless the face also holds islands of them, or bare carbon chains.", "crowding": "A fragment's binding weakens as in DFT's layers of it, or of one with the same two or more atoms other than H, and steeply beyond the densest, which a small cell can make too sharp for a large ligand. Any other, and NH3, is raised by the layer's spreading pressure times its van der Waals footprint, and if it's volatile by at most its binding. Any attraction in DFT's layers is left out, unless single atoms gather into islands. A gas with a calculated vapour pressure counts as volatile above 1e-4 Pa, a sharp switch that can itself start or stop the growth. Only this cycle's own layers lend their curves, so another cycle on this face may crowd the same fragment differently. A molecule that may lie on top of the layer takes almost no room, so one that evaporates slowly can pile up past a layer. A metal complex's saddle is raised as its reactants are, and any other by the mean of its two sides. There are no hydrogen bonds between unlike species, so NH3 and H2O are hindered too much. In 5678 of our rev-vdW-DF2 calculations of a fragment or a saddle in a layer of another, made after this rule was chosen, the mean rise was 0.52 eV, and 0.80 eV by this rule, whose mean error was 0.50 eV (77% of the rises' mean size). 40% of those layers were of O, CO, Cl or F, and 75% on pure metals. A full layer can jam, since a step's products need their whole size in it, which can give a false lack of growth. Growth can be very sensitive to those sizes: making one residue 7% smaller cut one cycle's a hundredfold, and giving fragments that differ only in H their own sizes, in place of one, moved some onsets by over 200 K, in several functionals alike. The model also assumes that H crowds only H, that bare metal atoms crowd only each other, that a co-reactant's own O, N, halogen, Si, B, Al or Zn species crowd only each other (but for O beside a halide or oxide precursor), and that all the rest crowd each other. In DFT's layers those groups do crowd each other. The assumption stands in for a real layer's defects and for reactions on top of it, so the groups' amounts can add up to more than a real face holds. One further run has a single group. Where a layer was calculated in two cells, and its lone fragment binds more strongly in the wider one than in the narrower, that gain is left out, as is any smaller repulsion."}, "checks_against_measurements": ["This model missed our pass mark against published processes (70% of each outcome right, and temperatures within 50 K, better than guessing their median and 75% in order). So did an earlier version, whose cases guided its changes. It ran at its own doses, on flat faces, and is fitted to no case, but wasn't built blind to any. Growth counted, self-limited or not, at any temperature that the paper tried, unless one foreign solid stayed favoured. The figures are rev-vdW-DF2's. Its new cases are too few for a pass. Of 6 processes that grew the metal, it grew it in 3, but all of those are just old cases with one more dose. In 6 that grew an oxide or a nitride, it grew no metal, but nothing else either. For 7 precursors, its temperatures of decomposition were a mean 219 K from the published ones (42% of the absolute temperature; +162 K with its sign), or 120 K (23%; +40 K) if their carbon can become graphite, against 85 K for guessing their median. Many of the published ones are only upper bounds, and one is disputed. On the old cases, which are no test of the changes, it grew the metal in 19 of the 24 that did (RPBE in 4, and rev-vdW-DF2 in 2 if every adsorbate crowds every other), and wrongly in 3 of the 11 that didn't. It was off by 78 K (16%; +58 K) in 18 lowest reported temperatures of growth, against 47 K for guessing, and by 267 K (50%; +255 K) in 8 of decomposition, or 126 K (24%; +37 K) with graphite, against 86 K. Temperatures outside 50 to 650 °C count as those ends, and without graphite 9 of the 15 precursors didn't decompose below 650 °C. Most of the processes that grew the metal burn the ligands of Ru, Rh or Ir, and none confirms the model's growth from a chloride, or of a silicide or an aluminide.", "The model also missed our pass mark on published processes for Co, Cu, Ni, Pt, W and four nitrides, with no silicide or aluminide among them. They were listed beforehand, but the model was then changed after runs on closely related cycles, and a few weren't calculated. In rev-vdW-DF2 it grew the metal in 13 of 15 that did (7 if every adsorbate crowds every other, and 4 in RPBE), though two of those were only a Cu precursor's own decomposition. The count stayed at 13 until more of nitrogen's steps were added, which made it 14, but that came after these results had been seen, so the gain is no test. It grew the metal in just 2 of 12 more that had been set aside as poorer tests. It grew a conducting nitride in 2 of 10 that did, and only from 450 °C. Of 28 that gave an oxide, another nitride or nothing, it wrongly grew the conductor in 11 (4 with that crowding), and nothing in 14. With O₂ or O₃ as the only co-reactant, all 12 processes of Co, Cu, Ni and W really gave oxides, but it gave the metal in 7. It was off by a mean 122 K (23% of the absolute temperature; +89 K with its sign) in 11 lowest reported temperatures of growth, most of all on the nitrides, against 79 K for guessing their median. In 11 temperatures of decomposition, many only bounds and none on Cu or Ni, it was off by 264 K (51%; +264 K), or 135 K (26%; +84 K) with graphite, against 66 K. Those figures count as 650 °C the 2 that didn't grow below that, and the 7 that didn't decompose (1 with graphite).", "Against the tabulated enthalpies of 26 whole reactions of 12 precursors (halides, carbonyls and RuO₄), for each molecule of precursor, the mean absolute error was 1.57 eV (47% of the mean size) in rev-vdW-DF2, 1.59 (47%) in r²SCAN+rVV10, 1.94 (57%) in optB88-vdW and 1.76 (52%) in RPBE. Every one was too far uphill in every method, so the methods' spread doesn't show this error. VASP repeated three of them in all but RPBE, and was a further 0.05 to 0.36 eV uphill (2% to 13% of the error). In rev-vdW-DF2, 93 differences between them of over 0.3 eV (5.1 on average) were 15% off, and 95% had the right sign. So rev-vdW-DF2 missed our pass mark (0.5 eV and 15%). For 3 that burn two precursors' ligands, the mean absolute error was 5.53 eV (8.9% of the mean size) in rev-vdW-DF2, 4.46 (7.1%) in r²SCAN+rVV10, 5.67 (9.1%) in optB88-vdW and 4.88 (7.8%) in RPBE. So rev-vdW-DF2 missed our pass mark (the same).", "Against 15 barriers of small molecules on Ru, Rh, Ir and NiAl, derived from measurements (three are those of functionals that match molecular beams, one of them RPBE), the mean absolute error was 0.41 eV (46% of the mean size) in rev-vdW-DF2, 0.50 (55%) in r²SCAN+rVV10, 0.35 (39%) in optB88-vdW and 0.16 (18%) in RPBE. On average rev-vdW-DF2 put the 7 from the gas 0.56 eV (77%) too low, the 5 splittings on the surface 0.29 eV (31%) too low and the 3 recombinations 0.28 eV (22%) too high. In rev-vdW-DF2, 29 differences between them of over 0.2 eV (0.87 on average) were 58% off, and 86% had the right sign. So rev-vdW-DF2 missed our pass mark (0.2 eV and 25%, with differences under 50% off and 85% right in sign). RPBE met it. Trends between faces are barely tested. No measured case had a halogen, a precursor or a large ligand, or was on Mo or a silicide.", "Against 9 binding energies of H, O and small molecules on Ru, Rh and Ir, derived from measurements, the mean absolute error was 0.33 eV (29% of the mean size) in rev-vdW-DF2, 0.49 (43%) in r²SCAN+rVV10, 0.33 (29%) in optB88-vdW and 0.29 (25%) in RPBE. In rev-vdW-DF2, all of them were too strong. RPBE's error is mostly that of NH₃ and two alkanes, which it binds too weakly or not at all. In rev-vdW-DF2, 7 differences between them of over 0.2 eV (0.61 on average) were 25% off, and 100% had the right sign. So rev-vdW-DF2 missed our pass mark (0.2 eV and 25%, with differences under 50% off and 85% right in sign). Trends between faces are barely tested. No measured case had a halogen, a precursor or a large ligand, or was on Mo or a compound."], "this_network": {"fragments": 96, "steps": {"with a saddle": 140, "with no saddle on their lowest proposed path": 4, "with an estimated top": 2, "left out for want of a value": 1}, "layers": 17, "left_out": ["AlI* + H* → Al* + HI*"]}, "how_steps_are_given": "Each functional's list is the reaction energy and the barrier (electronic, in eV), and log10 of the rate constant per second at 200, 300 and 400 °C. All are for the bare face, and count from reactants that lie apart, so crowding changes them. A rate is the constant times each reactant's coverage, and a landing's is for one site at its dose's pressure. The bonds and the prefactor are rev-vdW-DF2's, and the prefactor goes with the electronic barrier at 300 °C. The lists of fastest steps rank only scissions, chosen transfers and desorption, and not additions or most other reverse steps, which may be faster.", "cycle": {"simulation": "rev-vdW-DF2's at 400 °C", "outcome": "etching, with solid C favoured; a dose converts or removes nearly all of the main solid within reach, so the amounts may depend on that assumed depth", "route": "A closed route for one unit of film, which doesn't run at any useful rate. It's pieced together from the commonest steps in any of that simulation's cycles, with a preference for taking up a co-reactant and for ordinary by-products.", "net": {"reaction": "Zr(N(CH3)2)3Cp(g) + 2 [AlI3]2(g) + 13/2 H2(g) → ZrAl3(s) + AlHI2(g) + 3 CH3NCH2(g) + 5/2 C2H4(g) + 10 HI(g)", "electronic energy, and free energy at 200, 300 and 400 °C with each gas at 1 bar, in eV": {"rev-vdW-DF2": [15.53, 9.52, 8.39, 7.27], "r²SCAN+rVV10": [16.62, 10.61, 9.47, 8.36], "optB88-vdW": [16.39, 10.38, 9.24, 8.13], "RPBE": [13.22, 7.21, 6.08, 4.96]}, "agreement": "The functionals agree on the sign at 300 °C, where they differ by up to 3.39 eV, or 41% of its mean size."}, "doses": [{"dose": "Zr(N(CH3)2)3Cp", "sum": "Zr(N(CH3)2)3Cp(g) → Zr(cyclo[CCHCHCHCH])* + 3 CH3NCH2(g) + 2 H2(g)", "steps": [{"step": "Zr(N(CH3)2)3Cp(g) → Zr(N(CH3)2)3(Cp)*", "rev-vdW-DF2": [-1.64, 0.0, 3.7, 3.6, 3.6], "r²SCAN+rVV10": [-1.84, 0.0, 3.7, 3.6, 3.6], "optB88-vdW": [-1.74, 0.0, 3.7, 3.6, 3.6], "RPBE": [0.44, 0.44, -10.4, -9.4, -8.6]}, {"step": "Zr(N(CH3)2)3(Cp)* → Zr(N(CH3)2)2(Cp)* + N(CH3)2*", "rev-vdW-DF2": [-2.13, 0.16, 9.8, 10.1, 10.3], "r²SCAN+rVV10": [-2.2, 0.2, 9.3, 9.8, 10.0], "optB88-vdW": [-2.02, 0.19, 9.5, 9.9, 10.1], "RPBE": [-1.95, 0.51, 6.1, 7.1, 7.8], "bonds_at_the_saddle": "Zr–N 2.94 Å", "log10_prefactor": 11.5}, {"step": "Zr(N(CH3)2)2(Cp)* → Zr(N(CH3)2)(Cp)* + N(CH3)2*", "rev-vdW-DF2": [-0.78, 0.81, 5.6, 7.0, 8.1], "r²SCAN+rVV10": [-0.81, 0.94, 4.2, 5.9, 7.1], "optB88-vdW": [-0.74, 0.8, 5.7, 7.2, 8.2], "RPBE": [-1.02, 0.66, 7.1, 8.3, 9.1], "bonds_at_the_saddle": "Zr–N 3.86 Å", "log10_prefactor": 14.2}, {"step": "Zr(N(CH3)2)(Cp)* → Zr(Cp)* + N(CH3)2*", "rev-vdW-DF2": [-0.37, 1.02, 2.5, 4.4, 5.7], "r²SCAN+rVV10": [-0.36, 1.15, 1.1, 3.2, 4.7], "optB88-vdW": [-0.36, 0.99, 2.9, 4.6, 5.9], "RPBE": [-0.59, 0.81, 4.7, 6.2, 7.2], "bonds_at_the_saddle": "Zr–N 3.70 Å", "log10_prefactor": 13.3}, {"step": "Zr(Cp)* → Zr(cyclo[CCHCHCHCH])* + H*", "rev-vdW-DF2": [0.56, 1.76, -4.6, -1.7, 0.4], "r²SCAN+rVV10": [0.59, 1.84, -5.6, -2.5, -0.3], "optB88-vdW": [0.58, 1.83, -5.4, -2.3, -0.1], "RPBE": [0.76, 1.98, -7.0, -3.6, -1.2], "bonds_at_the_saddle": "C–H 1.61 Å", "log10_prefactor": 13.8}, {"step": "N(CH3)2* → CH3NCH2* + H*", "times": "3", "rev-vdW-DF2": [0.98, 1.55, -1.7, 1.0, 2.8], "r²SCAN+rVV10": [1.07, 1.67, -3.0, -0.1, 1.9], "optB88-vdW": [0.95, 1.49, -1.1, 1.4, 3.3], "RPBE": [1.18, 1.46, -0.7, 1.8, 3.5], "bonds_at_the_saddle": "C–H 2.05 Å", "log10_prefactor": 14.6}, {"step": "CH3NCH2* → CH3NCH2(g)", "times": "3", "rev-vdW-DF2": [1.59, 1.59, 1.7, 4.6, 6.5], "r²SCAN+rVV10": [1.68, 1.68, 0.8, 3.8, 5.9], "optB88-vdW": [1.64, 1.64, 1.2, 4.1, 6.2], "RPBE": [0.67, 0.67, 11.6, 12.7, 13.1], "log10_prefactor": 18.6}, {"step": "2 H* → H2*", "times": "2", "note": "Its top is the highest of several saddles.", "rev-vdW-DF2": [0.5, 1.0, 2.9, 4.7, 6.0], "r²SCAN+rVV10": [0.6, 1.1, 1.8, 3.8, 5.2], "optB88-vdW": [0.48, 1.07, 2.1, 4.1, 5.5], "RPBE": [0.38, 1.03, 2.6, 4.5, 5.8], "bonds_at_the_saddle": "H–H 1.08 Å", "log10_prefactor": 13.5}, {"step": "H2* → H2(g)", "times": "2", "rev-vdW-DF2": [0.06, 0.06, 11.4, 11.4, 11.3], "r²SCAN+rVV10": [0.05, 0.05, 11.5, 11.4, 11.4], "optB88-vdW": [0.07, 0.07, 11.3, 11.3, 11.2], "RPBE": [-0.01, 0.0, 12.1, 11.9, 11.8], "log10_prefactor": 11.9}]}, {"dose": "AlI3", "sum": "Zr(cyclo[CCHCHCHCH])* + 2 [AlI3]2(g) → ZrAl3(s) + AlHI2(g) + cyclo[CCCHCHCH]* + 10 I*", "steps": [{"step": "Zr(cyclo[CCHCHCHCH])* → Zr* + cyclo[CCHCHCHCH]*", "rev-vdW-DF2": [1.69, 2.29, -10.9, -6.7, -3.7], "r²SCAN+rVV10": [1.77, 2.48, -12.9, -8.3, -5.1], "optB88-vdW": [1.63, 2.25, -10.5, -6.3, -3.4], "RPBE": [1.57, 2.3, -10.9, -6.7, -3.8], "bonds_at_the_saddle": "Zr–C 3.70 Å", "log10_prefactor": 13.5}, {"step": "cyclo[CCHCHCHCH]* → cyclo[CCCHCHCH]* + H*", "rev-vdW-DF2": [-0.02, 0.97, 3.9, 5.4, 6.5], "r²SCAN+rVV10": [-0.03, 0.94, 4.2, 5.6, 6.7], "optB88-vdW": [0.04, 1.06, 2.9, 4.6, 5.8], "RPBE": [0.32, 1.26, 0.8, 2.8, 4.3], "bonds_at_the_saddle": "C–H 1.59 Å", "log10_prefactor": 14.0}, {"step": "[AlI3]2(g) → 2 AlI3*", "times": "2", "rev-vdW-DF2": [-4.11, 0.0, 3.1, 1.4, 0.2], "r²SCAN+rVV10": [-4.07, 0.0, 4.0, 2.5, 1.1], "optB88-vdW": [-3.98, 0.0, 3.4, 1.7, 0.4], "RPBE": [-2.38, 0.0, -0.9, -1.9, -2.6]}, {"step": "AlI3* → AlI2* + I*", "times": "4", "note": "Its lowest proposed path had no saddle. Any further barrier is the height of a pose on that path over the lowest one.", "rev-vdW-DF2": [-0.28, 0.0, 13.0, 13.1, 13.1], "r²SCAN+rVV10": [-0.32, 0.0, 13.0, 13.1, 13.1], "optB88-vdW": [-0.27, 0.0, 13.0, 13.1, 13.1], "RPBE": [-0.39, 0.0, 13.0, 13.1, 13.1], "log10_prefactor": 13.1}, {"step": "AlI2* + H* → AlHI2*", "rev-vdW-DF2": [-0.14, 0.17, 11.4, 11.7, 11.9], "r²SCAN+rVV10": [-0.19, 0.19, 11.2, 11.5, 11.8], "optB88-vdW": [-0.17, 0.15, 11.6, 11.8, 12.1], "RPBE": [-0.12, 0.19, 11.2, 11.6, 11.8], "bonds_at_the_saddle": "Al–H 3.15 Å", "log10_prefactor": 13.2}, {"step": "AlHI2* → AlHI2(g)", "rev-vdW-DF2": [2.57, 2.57, -9.1, -4.5, -1.3], "r²SCAN+rVV10": [2.75, 2.75, -11.0, -6.1, -2.7], "optB88-vdW": [2.51, 2.51, -8.5, -4.0, -0.9], "RPBE": [1.77, 1.77, -0.6, 2.5, 4.7], "log10_prefactor": 18.1}, {"step": "AlI2* → AlI* + I*", "times": "3", "rev-vdW-DF2": [0.06, 0.16, 10.7, 11.0, 11.2], "r²SCAN+rVV10": [-0.01, 0.18, 10.6, 10.9, 11.1], "optB88-vdW": [0.06, 0.16, 10.7, 11.0, 11.2], "RPBE": [-0.03, 0.15, 10.9, 11.1, 11.3], "bonds_at_the_saddle": "Al–I 3.10 Å", "log10_prefactor": 12.4}, {"step": "AlI* → Al* + I*", "times": "3", "rev-vdW-DF2": [-0.43, 0.19, 10.5, 10.8, 11.1], "r²SCAN+rVV10": [-0.4, 0.29, 9.3, 9.9, 10.3], "optB88-vdW": [-0.41, 0.19, 10.4, 10.8, 11.0], "RPBE": [-0.36, 0.25, 9.8, 10.2, 10.6], "bonds_at_the_saddle": "Al–I 3.12 Å", "log10_prefactor": 12.5}, {"step": "Zr* → Zr(s)", "reaction_energy_eV": {"rev-vdW-DF2": -0.55, "r²SCAN+rVV10": -0.43, "optB88-vdW": -0.56, "RPBE": -0.34}}, {"step": "Zr(s) + Al* → ZrAl(s)", "reaction_energy_eV": {"rev-vdW-DF2": -0.96, "r²SCAN+rVV10": -1.11, "optB88-vdW": -0.94, "RPBE": -0.94}}, {"step": "1/2 ZrAl(s) + Al* → 1/2 ZrAl3(s)", "times": "2", "reaction_energy_eV": {"rev-vdW-DF2": -0.54, "r²SCAN+rVV10": -0.59, "optB88-vdW": -0.52, "RPBE": -0.49}}]}, {"dose": "H2", "sum": "cyclo[CCCHCHCH]* + 17/2 H2(g) + 10 I* → 5/2 C2H4(g) + 10 HI(g)", "steps": [{"step": "cyclo[CCCHCHCH]* → CCHCHCHC*", "rev-vdW-DF2": [0.64, 0.98, 3.2, 5.0, 6.3], "r²SCAN+rVV10": [0.59, 1.03, 2.6, 4.5, 5.9], "optB88-vdW": [0.51, 0.91, 3.9, 5.6, 6.8], "RPBE": [0.65, 0.95, 3.5, 5.3, 6.5], "bonds_at_the_saddle": "C–C 2.25 Å", "log10_prefactor": 13.6}, {"step": "CCHCHCHC* → CCHCHCC* + H*", "rev-vdW-DF2": [0.2, 1.01, 3.7, 5.4, 6.5], "r²SCAN+rVV10": [0.18, 1.13, 2.4, 4.3, 5.6], "optB88-vdW": [0.2, 1.05, 3.3, 5.0, 6.2], "RPBE": [0.32, 1.18, 1.9, 3.8, 5.2], "bonds_at_the_saddle": "C–H 1.52 Å", "log10_prefactor": 14.2}, {"step": "CCHCHCC* → CHCHC* + C2*", "rev-vdW-DF2": [0.45, 1.45, -2.4, 0.2, 2.0], "r²SCAN+rVV10": [0.57, 1.63, -4.2, -1.3, 0.7], "optB88-vdW": [0.47, 1.5, -3.0, -0.3, 1.6], "RPBE": [0.48, 1.58, -3.7, -0.9, 1.1], "bonds_at_the_saddle": "C–C 2.10 Å", "log10_prefactor": 13.0}, {"step": "CHCHC* → CHC* + CH*", "rev-vdW-DF2": [0.54, 1.36, -0.5, 1.9, 3.6], "r²SCAN+rVV10": [0.48, 1.34, -0.3, 2.0, 3.7], "optB88-vdW": [0.48, 1.32, -0.2, 2.2, 3.9], "RPBE": [0.64, 1.45, -1.5, 1.1, 2.9], "bonds_at_the_saddle": "C–C 2.09 Å", "log10_prefactor": 13.8}, {"step": "H2(g) → H2*", "times": "17/2", "rev-vdW-DF2": [-0.06, 0.0, 5.8, 5.7, 5.7], "r²SCAN+rVV10": [-0.05, 0.0, 5.8, 5.7, 5.7], "optB88-vdW": [-0.07, 0.0, 5.8, 5.7, 5.7], "RPBE": [0.01, 0.01, 5.8, 5.7, 5.7]}, {"step": "H2* → 2 H*", "times": "17/2", "note": "Its top is the highest of several saddles.", "rev-vdW-DF2": [-0.5, 0.49, 5.4, 6.1, 6.6], "r²SCAN+rVV10": [-0.6, 0.51, 5.2, 6.0, 6.5], "optB88-vdW": [-0.48, 0.59, 4.4, 5.3, 5.9], "RPBE": [-0.38, 0.65, 3.7, 4.7, 5.4], "bonds_at_the_saddle": "H–H 1.08 Å", "log10_prefactor": 10.4}, {"step": "C2* + H* → CHC*", "rev-vdW-DF2": [-0.36, 0.54, 7.3, 8.3, 9.0], "r²SCAN+rVV10": [-0.37, 0.61, 6.6, 7.7, 8.5], "optB88-vdW": [-0.32, 0.54, 7.3, 8.3, 9.0], "RPBE": [-0.36, 0.56, 7.1, 8.2, 8.9], "bonds_at_the_saddle": "C–H 1.86 Å", "log10_prefactor": 13.1}, {"step": "CHC* + H* → CH2C*", "times": "2", "rev-vdW-DF2": [-0.55, 0.65, 6.4, 7.6, 8.5], "r²SCAN+rVV10": [-0.56, 0.71, 5.7, 7.1, 8.0], "optB88-vdW": [-0.56, 0.66, 6.3, 7.6, 8.4], "RPBE": [-0.6, 0.66, 6.3, 7.6, 8.4], "bonds_at_the_saddle": "C–H 1.90 Å", "log10_prefactor": 13.3}, {"step": "CH2C* + H* → CH2CH*", "times": "2", "rev-vdW-DF2": [-0.07, 0.73, 5.5, 6.8, 7.8], "r²SCAN+rVV10": [-0.15, 0.75, 5.3, 6.7, 7.7], "optB88-vdW": [-0.07, 0.78, 5.0, 6.4, 7.5], "RPBE": [-0.33, 0.68, 6.1, 7.3, 8.2], "bonds_at_the_saddle": "C–H 1.65 Å", "log10_prefactor": 13.3}, {"step": "2 CH* → C2H2*", "times": "1/2", "rev-vdW-DF2": [-0.13, 0.97, 2.0, 3.8, 5.0], "r²SCAN+rVV10": [-0.02, 1.27, -1.2, 1.1, 2.8], "optB88-vdW": [-0.02, 1.03, 1.3, 3.3, 4.6], "RPBE": [-0.18, 0.96, 2.1, 3.9, 5.1], "bonds_at_the_saddle": "C–C 2.19 Å", "log10_prefactor": 12.3}, {"step": "C2H2* + H* → CH2CH*", "times": "1/2", "rev-vdW-DF2": [0.18, 1.01, 2.6, 4.5, 5.8], "r²SCAN+rVV10": [0.27, 1.22, 0.4, 2.6, 4.2], "optB88-vdW": [0.15, 1.04, 2.3, 4.2, 5.6], "RPBE": [-0.09, 1.02, 2.5, 4.4, 5.7], "bonds_at_the_saddle": "C–H 1.42 Å", "log10_prefactor": 13.3}, {"step": "CH2CH* + H* → C2H4*", "times": "5/2", "rev-vdW-DF2": [-0.28, 0.97, 2.6, 4.4, 5.6], "r²SCAN+rVV10": [-0.21, 1.04, 1.9, 3.8, 5.1], "optB88-vdW": [-0.31, 0.98, 2.5, 4.3, 5.6], "RPBE": [-0.34, 0.99, 2.5, 4.3, 5.5], "bonds_at_the_saddle": "C–H 1.57 Å", "log10_prefactor": 12.9}, {"step": "C2H4* → C2H4(g)", "times": "5/2", "rev-vdW-DF2": [1.03, 1.03, 6.1, 7.9, 9.1], "r²SCAN+rVV10": [1.08, 1.08, 5.6, 7.5, 8.8], "optB88-vdW": [1.08, 1.08, 5.6, 7.5, 8.8], "RPBE": [0.55, 0.55, 11.2, 12.1, 12.8], "log10_prefactor": 17.0}, {"step": "H* + I* → HI*", "times": "10", "rev-vdW-DF2": [1.87, 1.87, -6.7, -3.2, -0.8], "r²SCAN+rVV10": [2.04, 2.04, -8.5, -4.7, -2.1], "optB88-vdW": [1.9, 1.9, -6.9, -3.4, -1.0], "RPBE": [1.81, 1.82, -6.1, -2.8, -0.4], "bonds_at_the_saddle": "I–H 1.78 Å", "log10_prefactor": 13.3}, {"step": "HI* → HI(g)", "times": "10", "rev-vdW-DF2": [0.38, 0.38, 10.7, 11.4, 11.8], "r²SCAN+rVV10": [0.36, 0.36, 11.0, 11.6, 12.0], "optB88-vdW": [0.41, 0.41, 10.5, 11.2, 11.6], "RPBE": [0.03, 0.03, 13.0, 13.1, 13.1], "log10_prefactor": 14.7}]}]}, "competing_reactions": {"fastest_steps_of_each_reactant_and_ligand": {"Zr(N(CH3)2)3(Cp)*": [{"step": "Zr(N(CH3)2)3(Cp)* → Zr(N(CH3)2)2(Cp)* + N(CH3)2*", "values": "as above"}, {"step": "Zr(N(CH3)2)3(Cp)* → Zr(N(CH3)2)3Cp(g)", "rev-vdW-DF2": [1.64, 1.64, 5.0, 7.8, 9.8], "r²SCAN+rVV10": [1.84, 1.84, 2.9, 6.1, 8.3], "optB88-vdW": [1.74, 1.74, 4.0, 7.0, 9.0], "RPBE": [-0.44, 0.0, 13.0, 13.1, 13.1], "log10_prefactor": 22.2}, {"step": "Zr(N(CH3)2)3(Cp)* → Zr(CH3NCH2)(N(CH3)2)2(Cp)* + H*", "rev-vdW-DF2": [-0.61, 0.68, 5.8, 6.9, 7.6], "r²SCAN+rVV10": [-0.64, 0.76, 4.9, 6.1, 6.9], "optB88-vdW": [-0.6, 0.73, 5.3, 6.4, 7.2], "RPBE": [-0.22, 1.06, 1.8, 3.5, 4.7], "bonds_at_the_saddle": "C–H 1.54 Å", "log10_prefactor": 12.8}], "AlI3*": [{"step": "AlI3* → AlI2* + I*", "values": "as above"}, {"step": "AlI3* → AlI3(g)", "rev-vdW-DF2": [2.56, 2.56, -9.4, -4.8, -1.6], "r²SCAN+rVV10": [2.6, 2.6, -9.8, -5.2, -2.0], "optB88-vdW": [2.51, 2.51, -8.9, -4.4, -1.3], "RPBE": [1.51, 1.51, 1.8, 4.4, 6.2], "log10_prefactor": 17.7}], "H2*": [{"step": "H2* → H2(g)", "values": "as above"}, {"step": "H2* → 2 H*", "values": "as above"}], "N(CH3)2*": [{"step": "N(CH3)2* → CH3NCH2* + H*", "values": "as above"}, {"step": "N(CH3)2* → CH3N* + CH3*", "rev-vdW-DF2": [-0.1, 2.13, -7.3, -3.5, -0.8], "r²SCAN+rVV10": [-0.07, 2.31, -9.1, -5.0, -2.1], "optB88-vdW": [-0.21, 2.08, -6.7, -3.0, -0.4], "RPBE": [-0.07, 2.15, -7.4, -3.6, -0.9], "bonds_at_the_saddle": "N–C 2.25 Å", "log10_prefactor": 15.3}], "(Cp)*": [{"step": "(Cp)* → cyclo[CCHCHCHCH]* + H*", "rev-vdW-DF2": [0.28, 1.22, 1.5, 3.5, 4.9], "r²SCAN+rVV10": [0.3, 1.29, 0.8, 2.9, 4.4], "optB88-vdW": [0.25, 1.32, 0.5, 2.7, 4.2], "RPBE": [0.3, 1.41, -0.5, 1.8, 3.4], "bonds_at_the_saddle": "C–H 1.67 Å", "log10_prefactor": 14.2}]}, "the_precursor_alone": {"about": "One dose and purge of the precursor on the clean face at 400 °C, in rev-vdW-DF2's simulation.", "gases_given_off_less_taken_up_per_nm2": {"H2(g)": 6.7, "Zr(N(CH3)2)3Cp(g)": -0.93, "CH3NCH2(g)": 0.49, "C2H2(g)": 0.021, "HCN(g)": 0.014}, "left_on_each_nm2": {"N*": 2.3, "C*": 0.79, "Zr(cyclo[CCHCHCHCH])*": 0.6, "C2*": 0.42, "Zr(Cp)*": 0.33, "CCHCHCC*": 0.29}, "one_of_its_routes": "Zr(N(CH3)2)3Cp(g) → Zr(Cp)* + 3 CH3NCH2(g) + 3/2 H2(g)", "steps": [{"step": "Zr(N(CH3)2)3Cp(g) → Zr(N(CH3)2)3(Cp)*", "values": "as above"}, {"step": "Zr(N(CH3)2)3(Cp)* → Zr(N(CH3)2)2(Cp)* + N(CH3)2*", "values": "as above"}, {"step": "Zr(N(CH3)2)2(Cp)* → Zr(N(CH3)2)(Cp)* + N(CH3)2*", "values": "as above"}, {"step": "Zr(N(CH3)2)(Cp)* → Zr(Cp)* + N(CH3)2*", "values": "as above"}, {"step": "N(CH3)2* → CH3NCH2* + H*", "times": "3", "values": "as above"}, {"step": "CH3NCH2* → CH3NCH2(g)", "times": "3", "values": "as above"}, {"step": "2 H* → H2*", "times": "3/2", "values": "as above"}, {"step": "H2* → H2(g)", "times": "3/2", "values": "as above"}]}, "by_thermodynamics": {"about": "Each reactant's most favourable overall reaction by itself or with the film, whatever its rate, among the calculated solids and this network's gases, by rev-vdW-DF2's free energy at 300 °C.", "Zr(N(CH3)2)3Cp": {"reaction": "49/13 ZrAl3(s) + Zr(N(CH3)2)3Cp(g) → 27/13 Al4C3(s) + 3 AlN(s) + 62/13 ZrC(s) + 23/2 H2(g)", "electronic energy, and free energy at 200, 300 and 400 °C with each gas at 1 bar, in eV": {"rev-vdW-DF2": [-9.28, -16.95, -17.99, -19.06], "r²SCAN+rVV10": [-9.88, -17.55, -18.59, -19.66], "optB88-vdW": [-11.22, -18.89, -19.93, -21.0], "RPBE": [-4.07, -11.74, -12.77, -13.85]}, "agreement": "The functionals agree on the sign at 300 °C, where they differ by up to 7.16 eV, or 41% of its mean size."}, "AlI3": "none", "H2": "none"}, "decomposition_in_the_gas": {"method": "Single points in Gaussian bases in our DFT code, on PBE0-D3(BJ) structures, for the single steps that a search with the learned potential OrbMol-v2 found likeliest. Saddles have transition-state theory's rates, and bonds that break without one a ceiling, from rejoining at every collision. The rates are for 10 Pa of the vapour in 100 Pa of N2, and are forward ones alone, so less is lost where the products rejoin. Surfaces, chains and routes of several steps aren't counted, and can be far faster. Against 5 measured rates of silanes' and aluminium alkyls' eliminations at high pressure, the rates were off by a mean factor of 18.1 in ωB97M-V, 19.8 in PBE0-D3(BJ) and 86.0 in r²SCAN-D4. As free-energy barriers, in ωB97M-V, 8 differences between them of over 0.2 eV (0.68 on average) were 29% off, and 100% had the right sign. So ωB97M-V missed our pass mark (tenfold, with differences under 50% off and 85% right in sign). No transition metal's rate was checked, nor the slowing at low pressure. These rates aren't in the simulation.", "Zr(N(CH3)2)3Cp": {"fastest_at_400_°C": "Zr(N(CH3)2)3Cp → Zr(CH3NCH2)(N(CH3)2)Cp + HN(CH3)2", "log10 of the calculated channels' forward rate per second at 200, 300 and 400 °C": {"ωB97M-V": [-3.5, 0.3, 2.1], "PBE0-D3(BJ)": [-3.2, 0.6, 3.2], "r²SCAN-D4": [-3.8, 0.2, 3.0], "ωB97M(2)": [-3.7, 0.2, 2.3]}}, "AlI3": {"fastest_at_400_°C": "AlI3 → AlI2 + I", "log10 of a ceiling on the calculated channels' forward rate per second at 200, 300 and 400 °C": {"ωB97M-V": [-21.0, -15.3, -11.3], "PBE0-D3(BJ)": [-20.9, -15.2, -11.2], "r²SCAN-D4": [-20.4, -14.8, -10.9], "ωB97M(2)": [-22.0, -16.1, -12.0], "CCSD(T)": [-21.9, -16.1, -12.0]}, "notes_on_the_results": {"doubts": ["The splitting of Al2I6 isn't counted as decomposition. In ωB97M-V, 14.1% of the formula units in 10 Pa are single AlI3 at 100 °C, and 100% at 400 °C. The total lacks their reactions with each other, and the oligomers' own channels."]}}, "H2": {"fastest_at_400_°C": "H2 → 2 H", "log10 of a ceiling on the calculated channels' forward rate per second at 200, 300 and 400 °C": {"ωB97M-V": [-39.8, -31.6, -25.8], "PBE0-D3(BJ)": [-38.0, -30.1, -24.5], "r²SCAN-D4": [-39.4, -31.3, -25.6], "ωB97M(2)": [-39.8, -31.6, -25.8], "CCSD(T)": [-40.2, -31.9, -26.1]}}}}, "simulated_growth": {"about": "Simulated every 25 °C. Growth is the metal's atoms a nm² in the last cycle, and counts from 0.15. It's unlimited, as in chemical vapour deposition, if it's over 30 or if a dose of the precursor by itself still deposits over a quarter as much after 200 to 1,900 s of it, on the shared steps, which lack any traps or routes that this cycle's add. That deposit may then still be changing, by tenfold or more. What one reactant deposits otherwise is named at about that share, and etching is a net loss of the metal. Such rates assume an endless supply of gas. Self-limited growth needn't be saturated, since the cycle may clear the residues that stop a reactant by itself. A window is where growth is self-limited, the metal's share of the deposit is within 9 at.% of the film's, the precursor doesn't go on depositing with its residues, and no foreign solid is named. One is named only if it's favoured at the end of every dose (in unlimited growth, of the precursor's), among the elements and the incomplete set of compounds, nearly all binary, that were calculated. The face also has to hold over one atom a nm² of each of its foreign elements, even if only in whole ligands, so a solid may be favoured within a window too. Of several, the one that gains most for each of its atoms is named, though another may be more stable. All four functionals put every checked deposition from a halide, a carbonyl or RuO4 too far uphill, by about half of its enthalpy's mean size, so a lack of growth, or etching, may be false even where they agree.", "doubt": "The precursor's carbon has no sink in the model's main runs, so any that stays shuts the face, and limits the growth by assumption. A lack of deposition by the precursor alone, or a window's upper end, is therefore no sign that it's stable. In the other limit, if its carbon can also become graphite with no barrier, which may be too easy, the precursor alone first goes on depositing at 500 °C in rev-vdW-DF2. Only bare C atoms and chains become graphite, so any other fragments can jam the face, and delay that by over 100 K. In rev-vdW-DF2 at 350 to 400 °C a dose converts or removes nearly all of the main solid in the one layer within reach, so with a deeper reach it might go on. Near or below the simulated amounts of I*, DFT's layers rebuild the face or react, so their saturation is unsure, and a real face may go on reacting.", "rev-vdW-DF2": {"outcomes": {"50 to 175 °C": "no growth of ZrAl3, with solid ZrC favoured", "200 to 275 °C": "no growth of ZrAl3, with solid ZrN favoured", "300 to 325 °C": "etching, with solid ZrN favoured", "350 to 475 °C": "etching, with solid C favoured; a dose converts or removes nearly all of the main solid within reach, so the amounts may depend on that assumed depth", "500 °C": "etching, with solid ZrC favoured; a dose converts or removes nearly all of the main solid within reach, so the amounts may depend on that assumed depth", "525 °C": "etching, with solid ZrN favoured; a dose converts or removes nearly all of the main solid within reach, so the amounts may depend on that assumed depth", "550 to 650 °C": "etching; a dose converts or removes nearly all of the main solid within reach, so the amounts may depend on that assumed depth"}, "°C": [100, 150, 200, 250, 300, 350, 400], "Zr in a cycle": [0, 0, 0, -0.018, -0.39, -3.8, -3.8], "Al in a cycle": [-0.0095, 0, 0, -0.054, -1.2, -11, -11], "Zr from the precursor alone, with no sink for its carbon": [0, 0, 0, 0, 0, 0, 0], "Zr from the precursor alone, if its residues can form solids, and its carbon graphite, with no barrier": [0, 0, 0, 0, 0, 0, 0], "where_the_film_loses_almost_only_Al,_which_can't_last": "75 to 125 °C", "C left in broken ligands by its first dose": [0, 0, 0, 2.6, 4.4, 6.4, 7.5], "at_275_°C_where_the_cycles_give_no_growth": {"left_on_each_nm2": {"I*": 4.0, "Zr(Cp)*": 2.2, "N*": 1.8, "Al*": 0.099}}}, "r²SCAN+rVV10": {"outcomes": {"50 to 75 °C": "no growth of ZrAl3, with solid AlN favoured", "100 to 250 °C": "no growth of ZrAl3, with solid ZrC favoured", "275 to 300 °C": "no growth of ZrAl3, with solid AlN favoured", "325 °C": "no growth of ZrAl3, with solid ZrC favoured", "350 to 375 °C": "no growth of ZrAl3, with solid AlN favoured", "400 to 450 °C": "etching, with solid AlN favoured", "475 °C": "etching, with solid AlN favoured; a dose converts or removes nearly all of the main solid within reach, so the amounts may depend on that assumed depth", "500 to 550 °C": "etching, with solid C favoured; a dose converts or removes nearly all of the main solid within reach, so the amounts may depend on that assumed depth", "575 °C": "etching, with solid ZrC favoured; a dose converts or removes nearly all of the main solid within reach, so the amounts may depend on that assumed depth", "600 to 625 °C": "etching, with solid ZrN favoured; a dose converts or removes nearly all of the main solid within reach, so the amounts may depend on that assumed depth", "650 °C": "etching; a dose converts or removes nearly all of the main solid within reach, so the amounts may depend on that assumed depth"}, "°C": [100, 150, 200, 250, 300, 350, 400], "Zr in a cycle": [0, 0, 0, 0, 0, -0.048, -0.19], "Al in a cycle": [-0.0067, -0.012, 0, 0, -0.022, -0.14, -0.57], "Zr from the precursor alone, with no sink for its carbon": [0, 0, 0, 0, 0, 0, 0], "Zr from the precursor alone, if its residues can form solids, and its carbon graphite, with no barrier": [0, 0, 0, 0, 0, 0, 0], "where_the_film_loses_almost_only_Al,_which_can't_last": "75 to 175 and 225 °C", "C left in broken ligands by its first dose": [0, 0, 0, 0, 2.3, 3.3, 5.9], "at_375_°C_where_the_cycles_give_no_growth": {"left_on_each_nm2": {"I*": 3.0, "Zr(Cp)*": 1.8, "N*": 1.8, "Zr(cyclo[CCHCHCHCH])*": 0.49}}}, "optB88-vdW": {"outcomes": {"50 to 250 °C": "no growth of ZrAl3, with solid ZrC favoured", "275 °C": "etching, with solid ZrN favoured", "300 °C": "etching, with solid ZrC favoured", "325 to 500 °C": "etching, with solid C favoured; a dose converts or removes nearly all of the main solid within reach, so the amounts may depend on that assumed depth", "525 to 550 °C": "etching, with solid ZrN favoured; a dose converts or removes nearly all of the main solid within reach, so the amounts may depend on that assumed depth", "575 to 650 °C": "etching; a dose converts or removes nearly all of the main solid within reach, so the amounts may depend on that assumed depth"}, "°C": [100, 150, 200, 250, 300, 350, 400], "Zr in a cycle": [0, -0.0075, -0.0053, -0.11, -2.0, -3.8, -3.8], "Al in a cycle": [-0.015, -0.023, -0.013, -0.33, -5.9, -11, -11], "Zr from the precursor alone, with no sink for its carbon": [0, 0, 0, 0, 0, 0, 0], "Zr from the precursor alone, if its residues can form solids, and its carbon graphite, with no barrier": [0, 0, 0, 0, 0, 0, 0], "still_changing_in_the_last_cycle": "75 and 150 °C", "where_the_film_loses_almost_only_Al,_which_can't_last": "50 °C", "C left in broken ligands by its first dose": [0, 0, 0.2, 1.9, 3.3, 4.9, 6.6], "at_250_°C_where_the_cycles_give_no_growth": {"left_on_each_nm2": {"I*": 4.0, "Zr(Cp)*": 2.5, "N*": 1.1}}}, "RPBE": {"outcomes": {"50 to 225 °C": "no growth of ZrAl3", "250 to 275 °C": "etching", "300 to 650 °C": "etching; a dose converts or removes nearly all of the main solid within reach, so the amounts may depend on that assumed depth"}, "°C": [100, 150, 200, 250, 300, 350, 400], "Zr in a cycle": [0, 0, -0.018, -0.43, -3.8, -3.8, -3.8], "Al in a cycle": [0, -0.008, -0.053, -1.3, -11, -11, -11], "Zr from the precursor alone, with no sink for its carbon": [0, 0, 0, 0, 0, 0, 0], "Zr from the precursor alone, if its residues can form solids, and its carbon graphite, with no barrier": [0, 0, 0, 0, 0, 0, 0], "where_the_film_loses_almost_only_Al,_which_can't_last": "125 to 150 °C", "C left in broken ligands by its first dose": [0, 0, 0, 0, 0, 0, 0], "at_225_°C_where_the_cycles_give_no_growth": {"left_on_each_nm2": {"I*": 2.0}}}, "rev-vdW-DF2, if every adsorbate crowds every other": {"50 to 250 °C": "no growth of ZrAl3, with solid ZrC favoured", "275 °C": "no growth of ZrAl3, with solid ZrN favoured", "300 to 325 °C": "etching, with solid ZrC favoured", "350 °C": "etching, with solid ZrN favoured; a dose converts or removes nearly all of the main solid within reach, so the amounts may depend on that assumed depth", "375 to 400 °C": "etching, with solid ZrC favoured; a dose converts or removes nearly all of the main solid within reach, so the amounts may depend on that assumed depth", "425 to 450 °C": "etching, with solid C favoured; a dose converts or removes nearly all of the main solid within reach, so the amounts may depend on that assumed depth", "475 to 500 °C": "etching, with solid ZrC favoured; a dose converts or removes nearly all of the main solid within reach, so the amounts may depend on that assumed depth", "525 °C": "etching, with solid ZrC favoured; a dose converts or removes nearly all of the main solid within reach, so the amounts may depend on that assumed depth; the precursor by itself deposits more if its residues can form ZrC", "550 °C": "etching; a dose converts or removes nearly all of the main solid within reach, so the amounts may depend on that assumed depth; the precursor by itself deposits more if its residues can form ZrC", "575 to 650 °C": "etching; a dose converts or removes nearly all of the main solid within reach, so the amounts may depend on that assumed depth"}, "rev-vdW-DF2, if a metal atom can join or leave the film with one halogen, as at a kink": {"50 to 125 °C": "no growth of ZrAl3, with solid ZrC favoured", "150 to 200 °C": "no growth of ZrAl3, with solid C favoured", "225 °C": "no growth of ZrAl3, with solid AlN favoured", "250 to 275 °C": "etching, with solid AlN favoured", "300 °C": "etching, with solid AlN favoured; a dose converts or removes nearly all of the main solid within reach, so the amounts may depend on that assumed depth", "325 to 500 °C": "etching, with solid C favoured; a dose converts or removes nearly all of the main solid within reach, so the amounts may depend on that assumed depth", "525 to 650 °C": "etching; a dose converts or removes nearly all of the main solid within reach, so the amounts may depend on that assumed depth"}}, "one_simulated_cycle": {"about": "Cycle 100 of rev-vdW-DF2's simulation at 400 °C, on each nm². Only the largest amounts are given.", "doses": [{"dose": "Zr(N(CH3)2)3Cp", "gases_given_off_less_taken_up": {"AlI(g)": 0.61, "AlI3(g)": 0.36, "ZrI4(g)": 0.23, "H2(g)": 0.14, "CH3NCH2(g)": 0.035, "Zr(N(CH3)2)3Cp(g)": -0.012}, "left_after_its_purge": {"I*": 2.0, "Zr(cyclo[CCHCHCHCH])*": 1.7, "N*": 1.2, "Zr(Cp)*": 0.56, "Al*": 0.12}, "change_in_solids": {"ZrAl3(s)": -0.61, "ZrAl2(s)": 0.33, "Zr2Al3(s)": 0.027}}, {"dose": "AlI3", "gases_given_off_less_taken_up": {"AlI(g)": 25, "AlI3(g)": -15, "ZrI4(g)": 3.5, "I2(g)": 0.62, "AlHI2(g)": 0.38, "I(g)": 0.094, "H2(g)": 0.017}, "left_after_its_purge": {"I*": 5.8, "Zr(cyclo[CCHCHCHCH])*": 2.0, "N*": 1.2, "Zr(Cp)*": 0.17, "C*": 0.06}, "change_in_solids": {"ZrAl3(s)": -3.1, "ZrAl2(s)": -0.33, "Zr2Al3(s)": -0.027}}, {"dose": "H2", "gases_given_off_less_taken_up": {"HI(g)": 0.98, "H2(g)": -0.82, "I2(g)": 0.085, "I(g)": 0.03, "C2H2(g)": 0.019, "HCN(g)": 0.0091}, "left_after_its_purge": {"I*": 4.7, "Zr(cyclo[CCHCHCHCH])*": 1.4, "N*": 1.2, "Zr(Cp)*": 0.77}, "change_in_solids": {}}], "atoms_still_piling_up_in_each_cycle": {"C": 0.015, "H": 0.013}}, "simulated_window_up_to_400_°C": {"rev-vdW-DF2": "none", "r²SCAN+rVV10": "none", "optB88-vdW": "none", "RPBE": "none", "agreement": "No functional has one.", "rev-vdW-DF2, if every adsorbate crowds every other": "none", "rev-vdW-DF2, if the steps whose tops weren't found have no barrier": "none", "rev-vdW-DF2, if a metal atom can join or leave the film with one halogen, as at a kink": "none"}}